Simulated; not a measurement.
{"formula": "Ra2CeAmO6", "space_group": "Fm-3m", "property": "band gap", "method": {"name": "HSE06, without phonons or spin–orbit coupling", "program": "our DFT code", "known_error": "We have no test on such magnets, and in our tests on four magnetic dioxides of actinides HSE06 missed the measured gap by 0.3 eV on average."}, "notes": ["Whether the gap is direct is judged in the zone of the magnetic cell, which is 4 times as large as the crystal's primitive cell and folds its bands.", "With americium this gap may depend on the code: in our one test, of its diiodide, VASP's was 0.4 eV narrower than our DFT code's.", "Spin–orbit coupling, which is left out, splits a partly filled f shell, and may change this gap markedly.", "The remaining notes are on the crystal's structure and ground state.", "Nearly all the compounds of Am and Ra from which the hull is built are copies of like elements' compounds, so a missing competing phase is likelier than usual.", "A partly filled 5f shell has several states in r²SCAN, and a calculation can end in one that is up to 0.1 eV per atom above the lowest, with another gap and another ranking of the magnetic orders. In our tests against measurement, r²SCAN bound trivalent americium too weakly, by about 0.8 eV for each Am atom, and tetravalent by 0.4. So it can make americium divalent where it really isn't.", "The ground state's moments on americium are the spins alone, without the orbital moments that spin–orbit coupling brings. In trivalent americium, the usual kind, the orbital moment cancels the spin, so americium may really have no moment.", "r²SCAN puts the filled 5f levels of americium too high and the empty ones too low, so the real gap may be much wider than r²SCAN's, as it was by 1.5 to 2 eV in our tests of three dioxides.", "r²SCAN can choose the wrong magnetic order, or give one to a crystal that really has none."], "caution": "The crystal's structure or ground state is in some doubt; see the notes after the results.", "values": {"band_gap_eV": 2.65, "gap_type": "indirect, but nearly direct", "least_direct_gap_eV": 2.68, "band_gap_with_spin_orbit_eV": null}, "structure": {"cell": {"a": 8.905}, "sites": [["Ra", "8c", 0.25, 0.25, 0.25], ["Ce", "4a", 0, 0, 0], ["Am", "4b", 0.5, 0.5, 0.5], ["O", "24e", 0.2514, 0, 0]], "relaxed_in": "r²SCAN", "starting_structure": "a guess, made by putting other elements into another crystal's structure, with its cell estimated from like compounds, by learned potentials and a fit to DFT's volumes"}, "ground_state": {"method": "r²SCAN", "program": "our DFT code", "energy_above_hull_meV_per_atom": 16, "band_gap_eV": 0.95, "band_gap_with_spin_orbit_eV": 0.87, "magnetic_order": "antiferromagnetic"}, "notes_on_the_results": {"notes": ["HSE06 with spin–orbit coupling isn't set up here for magnets. The change that the coupling makes in r²SCAN would leave a gap of 2.57 eV, but what it does to this partly filled shell there needn't hold in HSE06.", "The remaining notes are on the crystal's structure and ground state.", "In its magnetic order, a distortion strains the crystal by up to 1.1% and shifts atoms by up to 0.06 Å, which is averaged out in the structure that is given."]}, "run_times": {"this_property": ["Our DFT code, HSE06 single point with band energies, 2 runs (40 atoms, 9 k-points, bands at 1 k-point, spin-polarised): 12 min each on 32 vCPUs (Intel Xeon).", "Our DFT code, PBEsol+U single point, 2 runs (40 atoms, 6 k-points, spin-polarised): 47 s to 2.2 min each on 4 vCPUs.", "Our DFT code, PBEsol+U search for the lowest filling of the orbitals (40 atoms, 6 k-points, spin-polarised, light settings): 1.7 min on 16 vCPUs (AMD EPYC).", "Together these used 13 vCPU-hours."]}}